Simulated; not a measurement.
{"formula": "Li4RhIrGa2", "space_group": "P-4m2", "property": "orbital make-up of the electronic states", "method": {"name": "r²SCAN, with Löwdin's projections of the states", "program": "our DFT code", "known_error": "In our tests on 61 crystals, our DFT code and VASP agreed within 0.05 eV on a centre and 1 point on a share nine times in ten, but another choice of orbitals often changes a share by 10 to 60% of itself, and typically moves a centre by 0.1 eV, or by 0.3 for an early metal's d and 0.7 for a metal's p."}, "notes": ["Our DFT code projects the states on free atoms' orbitals, made orthogonal by Löwdin's method, and our own script averages over energy, so counts and shares are approximate.", "A shell's centre is the mean energy of the middle 80% of its filled states, over all its element's atoms, and its marks are the means around their 10% and 90% points. Its count includes its share of the bonds, so a formally empty shell has one too.", "Energies are from the Fermi level, and states are counted down to −12 eV, or −17 for Ga 4s and Ga 4p. A shell may have gaps between its marks, so its centre is a mean and needn't be a level. Weight in a distant band can pull a mark far out, and the centre too.", "Densities of states are of both spins, and are converged to about 5%, except beside narrow peaks and in dips. Those at the Fermi level are averaged over about 0.1 eV, so beside a steep edge they take in its tail.", "The rest of the states lies in shells that aren't named, such as most elements' outer s, or in no orbital, as between the atoms. Most metals' empty p shells aren't projected on, so their neighbours' counts and shares take in part of that weight.", "These states are calculated without spin–orbit coupling, which would split Ir 5d."], "values": {"filled_shells": {"Rh 4d": {"electrons_per_atom": 8.7, "centre_eV": -2.13, "lower_mark_eV": -3.5, "upper_mark_eV": -1.1}, "Ir 5d": {"electrons_per_atom": 8.3, "centre_eV": -2.36, "lower_mark_eV": -3.8, "upper_mark_eV": -1.2}, "Ga 4s": {"electrons_per_atom": 1.3, "centre_eV": -6.86, "lower_mark_eV": -8.0, "upper_mark_eV": -3.0}, "Ga 4p": {"electrons_per_atom": 2.4, "centre_eV": -2.93, "lower_mark_eV": -4.3, "upper_mark_eV": -0.6}}, "states_at_the_fermi_level_per_eV_per_atom": 0.29, "mean_states_per_eV_per_atom_in_ranges_from_the_fermi_level": {"−1.5 to 0 eV": 0.35, "−0.3 to 0 eV": 0.3, "0 to 0.3 eV": 0.28, "0 to 1.5 eV": 0.31}, "shares_at_the_fermi_level_percent": {"Ga 4p": 38, "Rh 4d": 20, "Ir 5d": 18, "Ga 4s": 5, "the rest": 19}, "states_at_the_fermi_level_per_eV_per_atom_of_its_element": {"Rh 4d": 0.47, "Ir 5d": 0.42, "Ga 4s": 0.052, "Ga 4p": 0.45}}, "structure": {"cell": {"a": 4.199, "c": 5.943}, "sites": [["Li", "1a", 0, 0, 0], ["Li", "1c", 0.5, 0.5, 0.5], ["Li", "2g", 0, 0.5, 0.2483], ["Rh", "1b", 0.5, 0.5, 0], ["Ir", "1d", 0, 0, 0.5], ["Ga", "2g", 0, 0.5, 0.7474]], "relaxed_in": "r²SCAN", "starting_structure": "a calculated one from the Open Quantum Materials Database"}, "ground_state": {"method": "r²SCAN", "program": "our DFT code", "energy_above_hull_meV_per_atom": 0, "magnetic_order": "none"}, "notes_on_the_results": {"notes": ["Within 1.5 eV of the Fermi level the density of states, per eV and atom and averaged over about 0.1 eV, is highest (1.22) at the lower end of that range. Within 1.5 eV of the Fermi level it is lowest (0.27) at +0.15 eV."]}, "run_times": {"this_property": ["Our DFT code, r²SCAN single point with density of states (8 atoms, 486 k-points, 2,816-point k-mesh for the density of states): 22 s on 16 vCPUs (Intel Xeon)."]}}